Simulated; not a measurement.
{"material": "amorphous SiO₂/largely crystalline HfO₂ with an oxide layer of 75% Be and 25% Ge", "family": "dipole layers between amorphous silica and largely crystalline hafnia", "design": {"dopant": "Be", "codopant": "Ge", "share": 25}, "added_cations_1e14_per_cm2": {"Be": 5.44, "Ge": 1.81}, "method": "Learned potentials made this structure. NEP89 quenched the two films, and PET-MAD relaxed them, and then, with every mass set to 25 u, melted the middle of the stack at 5000 K, held it at 3200 K for 4.5 ps, cooled it to 1400 K in 9 ps and then to 100 K, and relaxed it. r²SCAN at 500 eV (PAW, Γ point, dipole correction) then relaxed it for up to 12 steps, towards 0.12 eV/Å. Atoms tagged 0 stayed where the potentials put them, and those tagged 2 moved as one body. The undoped stacks' and crystalline oxides' values were calculated beforehand in the DFT code, with the same PAW files. A threshold shift is the vacuum step of a blank, which is the same stack with a layer of HfO₂, less this stack's.", "check_against_measurements": "This method missed its check: for six elements, differences between mean shifts were 0.32 V off, where 0.25 was allowed and predicting no change gives 0.44. That supports a large change's direction, and not its size. The other quantities are unchecked. No measured shift was compared for Be. No measured shift was compared for Ge.", "limits": "There is no silicon channel, gate metal or fixed charge, and the layer was put at the interface by hand. The potentials have no explicit long-range electrostatics. PET-MAD's energies favour large dipoles more than r²SCAN's do, so it probably exaggerates differences between layers. The slab's free faces can set its gap. The melt's height is fixed by an assumed volume for each oxide, which the added thickness mostly repeats.", "note": "This is one small glass. Its step scatters from glass to glass by 0.6 to 1.2 V, depending on the layer, so only the mean of many is a prediction. A state's shares are as the DFT code divides it among the atoms, and another division would give other shares.", "zero_of_the_shifts": "The blank only adds HfO₂ to HfO₂, which should shift nothing, yet its vacuum step lies 0.26 ± 0.05 V from that of the stack with no layer, for an unknown cause. So the zero of these shifts is unsure by about that much, and those from the blank were mostly more negative than the measured ones.", "threshold_shift_of_all_cells_V": {"mean": 0.095, "standard_error": 0.079, "cells": 124, "mean_from_the_stack_with_no_layer": 0.355}, "r2SCAN": {"vacuum_step_hafnia_less_silica_eV": -2.358, "slab_gap_eV": 3.33, "highest_filled_state_shares": {"Si": 0.03, "O": 0.94, "Hf": 0.0, "Be": 0.02, "Ge": 0.01}, "lowest_empty_state_shares": {"Si": 0.0, "O": 0.38, "Hf": 0.61, "Be": 0.0, "Ge": 0.0}, "threshold_shift_V": 0.054, "largest_force_left_eV_per_angstrom": 0.169, "dopants": {"Be": {"effective_coordination_number": 3.1, "oxygen_bond_angstrom": 1.589, "share_of_its_oxygens_on_Si": 0.56, "share_of_its_oxygens_on_Hf": 0.44}, "Ge": {"effective_coordination_number": 4.35, "oxygen_bond_angstrom": 1.774, "share_of_its_oxygens_on_Si": 0.56, "share_of_its_oxygens_on_Hf": 0.44}}, "Si_O_Si_bridges": 37, "oxygens_on_one_Si": 23, "O_O_bonds": 0}, "structure_from_the_learned_potentials": {"cell_angstrom": [10.5, 10.5, 28.0], "elements": "Si O Si Si Si O O Si O O Si O O O O O Si O Si O O O O Si O Si Si O O O O Si O O O Si Si Si O O O Si Si Si Si O Si O O O O O O Si O O Si O O O O O O O O O Si O O Si O O Hf Hf O O O O Hf O Hf O O O O O O O Hf O O O O Hf Hf O O O Hf Hf O O Hf Hf O O O Hf O O O O O O O Hf Hf O Hf O O O O O O O O Hf O Hf O Hf Hf O O Hf O Hf O Hf O Hf Hf O O Be O O Be Ge Be O Ge Be O O O O O Be O Be", "tags": "000101000001100001110101011000110100001110110110101011000011010011101011212221211122111211212222122122212211221122212211112211121211211221221111111111111111111111", "positions_angstrom": [[4.517, 4.554, 6.176], [3.075, 4.313, 6.869], [4.161, 9.939, 6.193], [9.387, 10.11, 12.33], [8.043, 7.101, 6.259], [4.405, 0.408, 10.146], [4.951, 3.144, 5.52], [3.866, 0.668, 8.674], [1.1, 3.578, 8.536], [8.564, 9.489, 8.625], [5.426, 1.963, 6.537], [2.14, 2.463, 11.715], [3.47, 6.27, 14.197], [9.339, 2.092, 8.264], [1.422, 2.11, 6.429], [8.844, 5.83, 5.662], [1.598, 0.598, 7.01], [6.359, 9.211, 16.39], [3.198, 9.038, 12.723], [8.224, 10.107, 11.22], [9.036, 8.365, 6.321], [9.515, 5.674, 12.103], [6.899, 2.22, 7.102], [3.07, 3.709, 12.261], [2.257, 0.732, 8.488], [9.026, 7.24, 12.151], [7.861, 9.026, 10.019], [7.51, 6.721, 7.756], [4.508, 1.939, 7.89], [8.569, 0.456, 6.368], [2.493, 10.458, 12.176], [1.409, 1.198, 12.417], [5.689, 4.797, 7.283], [0.676, 6.292, 14.075], [2.621, 10.382, 5.974], [6.006, 6.187, 8.055], [9.541, 4.578, 6.378], [8.461, 1.982, 6.883], [8.352, 7.593, 10.719], [5.62, 5.961, 9.597], [2.266, 7.758, 12.5], [9.264, 9.726, 7.157], [5.091, 6.294, 13.875], [2.118, 6.318, 13.278], [1.624, 3.633, 6.983], [10.494, 0.687, 11.852], [5.278, 1.152, 14.09], [5.227, 0.574, 5.722], [10.08, 8.574, 12.374], [0.638, 4.596, 6.119], [2.149, 5.065, 12.255], [5.017, 7.252, 7.334], [1.214, 1.471, 13.977], [5.18, 8.972, 15.137], [9.304, 4.631, 8.011], [4.519, 5.859, 5.185], [5.155, 7.275, 5.708], [0.322, 10.137, 7.202], [9.994, 7.103, 16.357], [4.485, 9.174, 11.777], [6.736, 7.377, 5.324], [3.735, 9.288, 14.222], [4.384, 8.617, 5.287], [4.37, 9.854, 7.833], [8.918, 10.225, 13.903], [9.723, 3.632, 10.433], [9.596, 3.365, 15.807], [8.979, 3.137, 5.861], [2.071, 7.018, 16.608], [10.008, 3.449, 8.896], [5.342, 6.262, 12.293], [9.318, 4.183, 14.471], [3.695, 2.926, 21.295], [2.153, 3.813, 18.166], [8.938, 1.516, 20.809], [3.697, 1.554, 22.769], [1.948, 4.044, 20.992], [6.044, 10.231, 14.357], [0.196, 2.93, 21.29], [7.288, 1.003, 17.603], [5.49, 1.831, 18.656], [0.906, 5.421, 17.977], [5.444, 1.516, 20.809], [3.693, 6.814, 22.74], [3.382, 3.444, 13.864], [0.201, 7.946, 19.158], [7.289, 8.574, 19.036], [1.95, 9.301, 20.981], [7.128, 4.831, 18.077], [4.785, 1.33, 12.618], [7.196, 4.375, 22.813], [10.066, 0.249, 18.523], [3.692, 4.372, 22.815], [0.199, 8.184, 21.261], [5.444, 5.522, 22.378], [8.944, 4.041, 20.998], [8.917, 9.309, 16.338], [3.701, 9.61, 22.799], [8.948, 0.26, 22.387], [1.99, 7.016, 18.693], [5.443, 4.042, 21.003], [0.198, 4.375, 22.808], [7.198, 8.181, 21.265], [5.012, 3.524, 15.453], [0.195, 6.814, 22.733], [5.441, 6.769, 20.787], [4.791, 0.044, 18.454], [9.858, 8.339, 14.776], [5.453, 9.299, 20.984], [1.948, 6.774, 20.782], [3.249, 3.845, 16.457], [5.737, 6.263, 18.124], [7.193, 1.556, 22.77], [0.2, 9.612, 22.799], [0.198, 1.555, 22.76], [9.04, 8.035, 18.057], [3.7, 8.182, 21.262], [7.193, 6.815, 22.741], [2.217, 2.346, 15.386], [1.99, 9.341, 17.883], [8.72, 3.779, 17.16], [9.255, 1.74, 16.025], [8.94, 6.771, 20.783], [7.202, 9.611, 22.804], [7.273, 3.025, 19.228], [3.708, 2.707, 19.159], [4.141, 1.451, 15.268], [1.947, 5.522, 22.371], [2.072, 1.594, 17.274], [7.193, 2.928, 21.296], [0.416, 2.69, 19.059], [7.742, 0.304, 15.683], [8.945, 5.522, 22.374], [1.192, 9.191, 15.052], [8.414, 6.227, 18.162], [5.451, 0.26, 22.388], [1.951, 1.518, 20.807], [8.974, 1.935, 18.345], [8.948, 9.299, 20.982], [1.951, 0.26, 22.385], [3.87, 7.822, 19.151], [1.45, 0.593, 18.806], [5.495, 8.738, 18.169], [3.288, 5.379, 18.925], [8.484, 7.287, 13.685], [4.598, 6.246, 19.158], [7.257, 4.35, 11.257], [5.802, 5.095, 14.682], [0.702, 6.193, 16.597], [2.342, 8.731, 16.247], [5.115, 9.446, 10.407], [5.72, 7.632, 14.467], [5.724, 5.044, 11.082], [9.92, 5.318, 13.634], [5.778, 3.408, 17.259], [4.363, 3.914, 11.307], [6.449, 2.128, 14.709], [6.314, 8.939, 9.763], [0.7, 3.535, 16.124], [4.08, 0.426, 11.654], [4.114, 8.676, 16.434], [8.766, 4.502, 11.193]]}, "structure_after_r2SCAN": {"cell_angstrom": [10.5, 10.5, 28.0], "elements": "Si O Si Si Si O O Si O O Si O O O O O Si O Si O O O O Si O Si Si O O O O Si O O O Si Si Si O O O Si Si Si Si O Si O O O O O O Si O O Si O O O O O O O O O Si O O Si O O Hf Hf O O O O Hf O Hf O O O O O O O Hf O O O O Hf Hf O O O Hf Hf O O Hf Hf O O O Hf O O O O O O O Hf Hf O Hf O O O O O O O O Hf O Hf O Hf Hf O O Hf O Hf O Hf O Hf Hf O O Be O O Be Ge Be O Ge Be O O O O O Be O Be", "tags": "000101000001100001110101011000110100001110110110101011000011010011101011212221211122111211212222122122212211221122212211112211121211211221221111111111111111111111", "positions_angstrom": [[4.517, 4.554, 6.176], [3.075, 4.313, 6.869], [4.161, 9.939, 6.193], [9.517, 10.392, 12.244], [8.043, 7.101, 6.259], [4.38, 0.468, 10.17], [4.951, 3.144, 5.52], [3.866, 0.668, 8.674], [1.1, 3.578, 8.536], [8.564, 9.489, 8.625], [5.426, 1.963, 6.537], [2.313, 2.726, 11.678], [3.738, 6.547, 14.164], [9.339, 2.092, 8.264], [1.422, 2.11, 6.429], [8.844, 5.83, 5.662], [1.598, 0.598, 7.01], [6.787, 9.469, 16.379], [3.257, 9.299, 12.84], [8.362, 10.351, 11.14], [9.036, 8.365, 6.321], [9.865, 5.922, 12.017], [6.899, 2.22, 7.102], [3.239, 3.979, 12.228], [2.257, 0.732, 8.488], [9.294, 7.443, 12.121], [7.902, 9.18, 10.059], [7.51, 6.721, 7.756], [4.508, 1.939, 7.89], [8.569, 0.456, 6.368], [2.615, 10.738, 12.293], [1.532, 1.509, 12.417], [5.689, 4.797, 7.283], [0.989, 6.46, 14.295], [2.621, 10.382, 5.974], [6.006, 6.187, 8.055], [9.541, 4.578, 6.378], [8.461, 1.982, 6.883], [8.42, 7.794, 10.819], [5.68, 6.045, 9.606], [2.341, 8.013, 12.6], [9.264, 9.726, 7.157], [5.341, 6.606, 13.82], [2.328, 6.54, 13.339], [1.624, 3.633, 6.983], [10.648, 0.96, 11.806], [5.444, 1.448, 14.079], [5.227, 0.574, 5.722], [10.214, 8.861, 12.339], [0.638, 4.596, 6.119], [2.349, 5.354, 12.24], [5.017, 7.252, 7.334], [1.318, 1.859, 13.953], [5.559, 9.235, 15.214], [9.304, 4.631, 8.011], [4.519, 5.859, 5.185], [5.155, 7.275, 5.708], [0.322, 10.137, 7.202], [10.335, 7.588, 16.319], [4.584, 9.406, 11.954], [6.736, 7.377, 5.324], [3.834, 9.477, 14.377], [4.384, 8.617, 5.287], [4.37, 9.854, 7.833], [9.03, 10.519, 13.814], [9.767, 3.675, 10.441], [9.801, 3.74, 15.718], [8.979, 3.137, 5.861], [2.444, 7.511, 16.403], [10.008, 3.449, 8.896], [5.554, 6.565, 12.241], [9.392, 4.584, 14.451], [4.012, 3.396, 21.196], [2.432, 4.254, 18.1], [9.255, 1.985, 20.711], [4.014, 2.024, 22.671], [2.264, 4.514, 20.894], [6.197, 10.538, 14.399], [0.513, 3.399, 21.192], [7.586, 1.422, 17.573], [5.79, 2.279, 18.577], [1.286, 5.876, 17.69], [5.76, 1.985, 20.71], [4.01, 7.283, 22.642], [3.56, 3.732, 13.825], [0.549, 8.418, 19.055], [7.628, 9.0, 18.998], [2.267, 9.77, 20.882], [7.414, 5.263, 17.95], [4.958, 1.564, 12.598], [7.512, 4.844, 22.715], [10.4, 0.699, 18.459], [4.009, 4.841, 22.717], [0.515, 8.654, 21.163], [5.76, 5.992, 22.28], [9.261, 4.511, 20.9], [9.252, 9.787, 16.312], [4.018, 10.08, 22.701], [9.265, 0.729, 22.288], [2.281, 7.457, 18.49], [5.76, 4.512, 20.905], [0.514, 4.844, 22.709], [7.515, 8.65, 21.167], [5.228, 3.867, 15.382], [0.511, 7.284, 22.634], [5.758, 7.239, 20.688], [5.094, 0.492, 18.383], [10.112, 8.789, 14.756], [5.769, 9.768, 20.885], [2.264, 7.243, 20.684], [3.484, 4.226, 16.371], [6.033, 6.698, 18.071], [7.509, 2.026, 22.672], [0.516, 10.081, 22.701], [0.514, 2.025, 22.662], [9.364, 8.454, 17.984], [4.016, 8.651, 21.164], [7.509, 7.284, 22.643], [2.394, 2.731, 15.326], [2.314, 9.806, 17.642], [9.009, 4.146, 17.12], [9.478, 2.119, 15.902], [9.256, 7.24, 20.685], [7.519, 10.081, 22.706], [7.558, 3.495, 19.144], [4.027, 3.176, 19.077], [4.319, 1.77, 15.248], [2.264, 5.992, 22.273], [2.33, 2.062, 17.251], [7.51, 3.398, 21.198], [0.674, 3.201, 18.997], [7.997, 0.713, 15.663], [9.262, 5.992, 22.275], [1.394, 9.615, 14.922], [8.702, 6.647, 18.049], [5.767, 0.73, 22.289], [2.268, 1.987, 20.709], [9.287, 2.374, 18.342], [9.264, 9.769, 20.883], [2.268, 0.73, 22.287], [4.156, 8.274, 19.07], [1.791, 0.946, 18.708], [5.816, 9.174, 18.176], [3.577, 5.835, 18.84], [8.968, 7.296, 13.745], [4.872, 6.704, 19.072], [7.49, 4.678, 11.408], [6.068, 5.41, 14.614], [1.095, 6.643, 16.221], [2.744, 9.198, 15.985], [5.147, 9.583, 10.536], [5.996, 7.944, 14.405], [5.93, 5.259, 11.125], [9.926, 5.837, 13.738], [6.054, 3.812, 17.153], [4.576, 4.134, 11.35], [6.63, 2.438, 14.644], [6.346, 9.091, 9.898], [0.902, 3.903, 15.982], [4.184, 0.655, 11.695], [4.514, 9.047, 16.488], [9.012, 4.705, 11.237]]}, "run_times": ["melt and quench of 2 cells with the learned potential PET-MAD, 64 runs (162 atoms): 2,275 to 5,627 s each on 4 vCPUs (AMD EPYC, Intel Xeon).", "r²SCAN relaxation, 128 runs (162 atoms): 109 to 960 s each on 16 vCPUs (AMD EPYC, Intel Xeon).", "HSE06 single point, 4 runs (162 atoms): 334 to 816 s each on 16 vCPUs (AMD EPYC, Intel Xeon)."]}